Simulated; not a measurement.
{"formula": "LiBaGdS3", "space_group": "Cmcm", "property": "altermagnetism and spin splitting", "method": {"name": "r²SCAN", "program": "dft", "known_error": "Its classing of a given order agreed with a second analysis for all 137 antiferromagnets in our tests, so it is as sure as the calculated order and structure."}, "notes": ["The remaining notes are on the crystal's structure and ground state.", "The gap in r²SCAN is typically 20 to 30% too narrow, by our tests.", "r²SCAN can choose the wrong magnetic order, or give one to a crystal that really has none."], "structure": {"cell": {"a": 4.123, "b": 13.523, "c": 10.394}, "sites": [["Li", "4c", 0, 0.4711, 0.25], ["Ba", "4c", 0, 0.7452, 0.25], ["Gd", "4a", 0, 0, 0], ["S", "4c", 0, 0.0669, 0.25], ["S", "8f", 0, 0.3693, 0.0632]], "relaxed_in": "r²SCAN", "starting_structure": "a calculated one from the Open Quantum Materials Database"}, "values": {"is_altermagnet": false, "largest_spin_moment_within_a_sphere_μB": 6.96, "best_other_order_less_best_altermagnet_meV_per_magnetic_atom": -1.0}, "ground_state": {"method": "r²SCAN", "program": "dft", "energy_above_hull_meV_per_atom": 0, "magnetic_order": "antiferromagnetic"}, "notes_on_the_results": {"notes": ["In the calculated order, spins are opposed in all of the Gd–Gd pairs at 4.12 Å and in all at 5.20 Å. The real crystal's pattern can be another.", "It isn't an altermagnet, since a translation takes one spin's atoms to the other's, which makes the two spins' bands the same at every k-point. Of the orders that were searched, the best altermagnet lies 1 meV per Gd higher. That compares the best order of each sort on the structure and k-points of the search's rougher runs, and so leaves out what each gains by relaxing.", "The remaining notes are on the crystal's structure and ground state.", "The crystal's relaxation began in space group Pnma with 24 atoms in the primitive cell, and ended within 0.03 Å of the higher symmetry of space group Cmcm."]}}